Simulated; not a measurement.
{"formula": "CaZn2In", "space_group": "Pmma", "property": "relaxed structure and formation energy", "method": {"name": "r²SCAN", "program": "dft", "known_error": "On alloys and other crystals with few anions or none in our tests, it missed measured formation enthalpies by 0.05 eV per atom and volumes by 1.5% on average. Its competing phases and elements may have used any of our builds. Put on one zero, their energies agreed within 0.13 meV per atom in nine of ten, but about one magnetic run in fifty ended in another state."}, "notes": ["A learned potential took the relaxation's first steps, and DFT finished it. No distortion of lower symmetry was looked for, except any that an order of spins or orbitals brings, so the crystal may be unstable against one.", "The hull is built from a list of measured and predicted phases of these elements, in the same method. Most of those were relaxed by a learned potential and then loosely by DFT, which in a few left the potential's cell as it was.", "The states at the Fermi level are averaged over about 0.1 eV.", "A label such as Zn1 counts that element's sites, in the structure's order.", "The formation energy is relative to fcc Ca, hcp Zn and tetragonal In."], "structure": {"cell": {"a": 5.214, "b": 4.267, "c": 7.499}, "sites": [["Ca", "2e", 0.25, 0, 0.3093], ["Zn", "2b", 0, 0.5, 0], ["Zn", "2e", 0.25, 0, 0.9052], ["In", "2f", 0.25, 0.5, 0.6456]], "relaxed_in": "r²SCAN", "before_relaxation": {"source": "a calculated one, made by putting other elements into a structure from the Materials Project or the Crystallography Open Database and relaxing it with the learned potential PET-OMat", "space_group": "Pmma", "cell": {"a": 5.296, "b": 4.324, "c": 7.572}, "sites": [["Ca", "2e", 0.25, 0, 0.3095], ["Zn", "2b", 0, 0.5, 0], ["Zn", "2e", 0.25, 0, 0.9025], ["In", "2f", 0.25, 0.5, 0.6413]]}}, "values": {"formation_energy_eV_per_atom": -0.365, "energy_above_hull_meV_per_atom": 33, "cohesive_energy_eV_per_atom": 2.22, "band_gap_eV": 0.0, "states_at_fermi_level_per_eV_per_atom": 0.33, "unenhanced_sommerfeld_coefficient_mJ_per_K2_per_mol_of_atoms": 0.78, "density_g_per_cm3": 5.69, "volume_Å3_per_atom": 20.85, "magnetic_order": "none", "dimensions_of_bonding": 3, "is_polar": false, "nearest_neighbours_Å": {"Zn–Zn": 2.6, "Zn–In": 2.89, "Ca–Zn": 3.03}, "neighbours": {"Ca": "7 Zn (1 at 3.03, 2 at 3.06 and 4 at 3.41 Å), 6 In (2 at 3.30 and 4 at 3.39 Å) and 2 Ca at 3.87 Å", "Zn1": "6 Zn (4 at 2.60 and 2 at 2.61 Å), 2 In at 2.96 Å and 4 Ca at 3.41 Å [icosahedron]", "Zn2": "6 Zn (4 at 2.60 and 2 at 2.97 Å), 2 In at 2.89 Å and 3 Ca (1 at 3.03 and 2 at 3.06 Å)", "In": "4 Zn (2 at 2.89 and 2 at 2.96 Å), 6 Ca (2 at 3.30 and 4 at 3.39 Å) and 2 In at 3.40 Å"}, "lowest_mixture_of_other_formulas": [{"formula": "CaZn5", "space_group": "P6/mmm", "share_of_atoms": 0.5, "formation_energy_eV_per_atom": -0.263, "structure_is_from": "the Materials Project"}, {"formula": "CaIn2", "space_group": "P6_3/mmc", "share_of_atoms": 0.25, "formation_energy_eV_per_atom": -0.594, "structure_is_from": "the Materials Project"}, {"formula": "CaZnIn", "space_group": "Pnma", "share_of_atoms": 0.25, "formation_energy_eV_per_atom": -0.47, "structure_is_from": "OQMD"}], "energy_above_that_mixture_meV_per_atom": 33}, "notes_on_the_results": {"notes": ["Another structure of this formula, one built by analogy with a form of CaHg₂In, in space group Fm-3m, lies 107 meV per atom above the crystal.", "No lower state came from starting with parallel spins."]}, "run_times": {"relaxation_and_ground_state": ["The learned potential PET-MAD, first guess at the structure, which DFT may not use (8 atoms): 11 s on 4 vCPUs (AMD EPYC).", "r²SCAN single point, 5 runs (8 atoms): from 11 s (180 k-points, light settings) to 29 s (72 k-points, spin-polarised) on 4 vCPUs, summing to 92 s.", "r²SCAN relaxation, 2 runs (8 atoms): 9 s (224 k-points, 6 steps) and 14 s (540 k-points, 5 steps) on 16 vCPUs (AMD EPYC).", "r²SCAN single point with band energies (8 atoms, 280 k-points, bands at 240 k-points): 7 s on 16 vCPUs (AMD EPYC).", "Together these used 15 vCPU-minutes."]}}